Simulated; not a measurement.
{"formula": "Hg3SnTe2F6", "space_group": "P-3m1", "property": "Mössbauer parameters", "of": {"nucleus": "119Sn"}, "method": {"name": "r²SCAN+rVV10", "program": "dft", "known_error": "In our tests its isomer shifts missed 27 measured ones by 0.12 mm/s on average, and its splittings were typically a quarter off, and too large for tin(II)."}, "notes": ["The parameters are for atoms at rest. Velocities are for the γ ray of 23.87 keV. The splitting has the sign of eQVzz, for the excited level's tabulated quadrupole moment Q of −132 mb (Stone, IAEA, INDC(NDS)-0833, 2021).", "The isomer shift is against CaSnO₃ or SnO₂, from the density at the nucleus by a straight line that is fitted to the measured shifts of 27 sites. How well it ranks similar crystals hasn't been tested.", "Spin–orbit coupling is left out, which can move the gradients at and beside Hg, Sn and Te. In our tests it moved some heavy elements' by next to nothing, and Bi's in Bi₂Se₃ by over half.", "The remaining notes are on the crystal's structure and ground state.", "The gap of a halide in r²SCAN+rVV10 is typically 25 to 35% too narrow, by our tests.", "With spin–orbit coupling a gap in r²SCAN+rVV10 is usually too narrow, so it needn't be nearer the real one than the gap without."], "caution": "The crystal's structure or ground state is in some doubt; see the notes after the results.", "structure": {"cell": {"a": 7.897, "c": 4.661}, "sites": [["Hg", "3e", 0.5, 0, 0], ["Sn", "1b", 0, 0, 0.5], ["Te", "2d", "1/3", "2/3", 0.2942], ["F", "6i", 0.1201, 0.8799, 0.2648]], "relaxed_in": "r²SCAN+rVV10", "starting_structure": "a calculated one, made by putting other elements into a structure from the Materials Project or the Crystallography Open Database and relaxing it with the learned potential PET-OMat"}, "values": {"sites": {"Sn": {"isomer_shift_mm_per_s": -0.25, "quadrupole_splitting_mm_per_s": -0.23, "Vzz_1e21_V_per_m2": 2.81, "asymmetry": 0, "Vzz_axis": "along c"}}}, "ground_state": {"method": "r²SCAN+rVV10", "program": "dft", "energy_above_hull_meV_per_atom": 52, "magnetic_order": "none"}, "notes_on_the_results": {"notes": ["By Löwdin's projections, Sn's valence shell holds 0.72 s and 1.23 p electrons, of which the p orbital along the axis of Vzz holds 0.40 electrons, and the two across it 0.42 each on average. These counts move charge from anions to cations, so they compare only between sites with like neighbours, and to about 0.03 electron. In our tests an imbalance of under 0.2 electron followed the gradient poorly. In a few test crystals an s electron was worth about +3.6 mm/s of shift, and a p electron −0.4.", "The remaining notes are on the crystal's structure and ground state.", "The crystal's relaxation moved far from the starting structure.", "The crystal lies 52 meV per atom above another structure of this formula, one from Alexandria in space group C2/m."]}, "run_times": {"this_property": ["r²SCAN+rVV10 single point with electric field gradients (12 atoms, 200 k-points): 26 s on 4 vCPUs (Intel Xeon).", "r²SCAN+rVV10 single point (12 atoms, 200 k-points): 40 s on 4 vCPUs (Intel Xeon).", "Together these used 4.4 vCPU-minutes."]}}